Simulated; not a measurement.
{"material": "amorphous B₀.₆Al₀.₄O₁.₅ on Si", "family": "amorphous insulators on silicon, germanium and other cubic channels", "design": {"channel": "Si", "host": "B", "guest": "Al", "share": 0.4, "nitrogen": 0}, "what": "one cell of amorphous B₀.₆Al₀.₄O₁.₅", "formula": "Al20B30O75", "method": "Quenched from the melt with the learned potential PET-MAD, which also gave the vibrations, and relaxed with its cell in r²SCAN (our DFT code). The gap with vibrations is from one snapshot, so its difference from the gap at rest is noisy. A gap is at Γ. It passes over one filled level for every 20 anions, and up to as many empty ones that are spread over fewer than ten atoms. The optical permittivity is from r²SCAN in VASP.", "check_against_measurements": {"summary": "This method failed its check, against internal photoemission from one group on 12 channels and photoemission from seven groups on silicon. Between channels, a change in the insulator's conduction edge over the channel's valence edge was 0.68 eV off (root mean square), where 0.5 was allowed and predicting no change gives 0.70. A change of insulator was 0.69 eV off for electrons, against 0.64, and 0.87 for holes, against 0.92. Without silica, both were about twice as far off as predicting no change. Against internal photoemission, the conduction edges of insulators other than silica lay 0.5 eV too low on silicon, on average, and 0.5 eV too high on germanium. Barriers for holes were 0.7 eV too high on average, and Al₂O₃'s and HfO₂'s on silicon 0.9 to 2.3 eV too high. Nine of the alloy channels weren't compared, SiGe among them. The channel's gap, which the barrier for electrons subtracts, is unchecked, as are the density, the permittivity and the bonds.", "properties": {}}, "caveats": ["By our own rule, a cell is partly crystallised if its cations' strongest Bragg peak is over half a perfect crystal's. Glassy ones have 0.15 to 0.4 of it, and some lie between.", "The hybrid's gaps of these glasses can miss those of real films by about 2 eV either way. Silica's is 9.9 eV against a measured 8.9 (Afanas'ev and Stesmans, 2000)."], "quench_ps": 14.7, "partly_crystallised": false, "density_g_cm3": 2.116, "optical_permittivity_zz": 2.238, "gap_ev": {"r2scan": 5.26, "hse06": 6.422, "dielectric_dependent_pbe0": 9.221, "dielectric_dependent_pbe0_with_vibrations": 8.863}, "cations": {"Al": {"anions_around": 4.3, "median_bond_angstrom": 1.792}, "B": {"anions_around": 3.033, "median_bond_angstrom": 1.364}}, "largest_force_left_ev_angstrom": 0.039, "structure_from_learned_potential": {"lattice_angstrom": [[11.703, 0.0, 0.0], [0.0, 11.703, 0.0], [0.0, 0.0, 11.703]], "sites_fractional": [["Al", 0.0536, 0.0686, 0.2625], ["O", 0.7062, 0.5994, 0.3231], ["O", 0.9777, 0.5386, 0.5939], ["O", 0.5673, 0.9533, 0.0056], ["B", 0.5584, 0.8382, 0.6302], ["O", 0.9256, 0.1647, 0.2332], ["O", 0.2618, 0.7311, 0.735], ["Al", 0.5793, 0.5873, 0.0495], ["O", 0.9983, 0.3235, 0.7342], ["B", 0.3434, 0.3159, 0.5118], ["B", 0.9962, 0.7105, 0.3544], ["O", 0.1142, 0.0188, 0.6489], ["O", 0.3655, 0.4294, 0.1968], ["Al", 0.4502, 0.8051, 0.4045], ["O", 0.3094, 0.9694, 0.6559], ["B", 0.8413, 0.1593, 0.3196], ["O", 0.2062, 0.62, 0.574], ["O", 0.6901, 0.0918, 0.862], ["O", 0.5879, 0.509, 0.1852], ["O", 0.1029, 0.9518, 0.838], ["O", 0.5583, 0.264, 0.2421], ["B", 0.2949, 0.3866, 0.1195], ["O", 0.2368, 0.4561, 0.0414], ["B", 0.2884, 0.3001, 0.8277], ["O", 0.525, 0.8589, 0.5254], ["Al", 0.8465, 0.0807, 0.8227], ["O", 0.9178, 0.4, 0.4545], ["O", 0.5964, 0.7304, 0.1047], ["B", 0.3281, 0.8547, 0.0828], ["O", 0.1483, 0.9549, 0.318], ["Al", 0.7168, 0.5745, 0.6376], ["B", 0.7988, 0.6302, 0.3872], ["O", 0.5067, 0.123, 0.675], ["Al", 0.9484, 0.2983, 0.1566], ["Al", 0.7596, 0.8261, 0.7679], ["O", 0.4523, 0.5689, 0.9848], ["B", 0.4973, 0.6416, 0.6488], ["B", 0.9056, 0.4572, 0.5551], ["O", 0.2713, 0.0708, 0.428], ["O", 0.9959, 0.9535, 0.1777], ["B", 0.9812, 0.159, 0.4786], ["B", 0.8755, 0.3916, 0.9595], ["B", 0.2031, 0.9456, 0.621], ["O", 0.8682, 0.0799, 0.9769], ["O", 0.8014, 0.4405, 0.6151], ["Al", 0.7472, 0.3406, 0.7196], ["O", 0.3628, 0.9234, 0.9916], ["Al", 0.1104, 0.4042, 0.9711], ["O", 0.695, 0.5412, 0.9711], ["B", 0.2823, 0.652, 0.6518], ["O", 0.0714, 0.7314, 0.2734], ["O", 0.8448, 0.9448, 0.7646], ["O", 0.4127, 0.6648, 0.4259], ["O", 0.4399, 0.2686, 0.5548], ["B", 0.078, 0.7951, 0.5606], ["O", 0.8945, 0.6577, 0.3276], ["B", 0.5134, 0.7795, 0.183], ["O", 0.6976, 0.7809, 0.891], ["Al", 0.1793, 0.4815, 0.5291], ["O", 0.633, 0.909, 0.6931], ["O", 0.7946, 0.6345, 0.5028], ["O", 0.5461, 0.8045, 0.2875], ["Al", 0.6653, 0.834, 0.0192], ["O", 0.1337, 0.7552, 0.892], ["Al", 0.1124, 0.8539, 0.2061], ["O", 0.5708, 0.5756, 0.5819], ["B", 0.6176, 0.5353, 0.2977], ["Al", 0.4982, 0.3936, 0.2417], ["O", 0.3373, 0.4328, 0.4922], ["O", 0.0084, 0.7436, 0.4699], ["O", 0.6667, 0.5016, 0.7664], ["O", 0.9743, 0.4496, 0.9428], ["O", 0.1669, 0.3352, 0.8442], ["O", 0.6652, 0.1542, 0.113], ["O", 0.2241, 0.579, 0.861], ["O", 0.0808, 0.2901, 0.0743], ["O", 0.1546, 0.1333, 0.1787], ["O", 0.3366, 0.8918, 0.3638], ["O", 0.7658, 0.926, 0.0789], ["O", 0.5444, 0.4723, 0.3702], ["O", 0.8816, 0.1263, 0.4255], ["B", 0.0691, 0.0257, 0.7556], ["B", 0.7123, 0.49, 0.8726], ["O", 0.3902, 0.5962, 0.6488], ["B", 0.4638, 0.9594, 0.9515], ["B", 0.0044, 0.4194, 0.3722], ["B", 0.2051, 0.6902, 0.8303], ["O", 0.0823, 0.1496, 0.4081], ["O", 0.9776, 0.3916, 0.2637], ["O", 0.2802, 0.2705, 0.109], ["B", 0.1091, 0.3538, 0.7345], ["B", 0.5251, 0.2337, 0.6297], ["O", 0.1071, 0.46, 0.403], ["O", 0.2993, 0.1951, 0.783], ["O", 0.9837, 0.8541, 0.9711], ["O", 0.174, 0.8587, 0.5455], ["O", 0.8325, 0.2106, 0.7247], ["O", 0.9965, 0.1178, 0.7771], ["O", 0.217, 0.8524, 0.1059], ["O", 0.4628, 0.0093, 0.8425], ["O", 0.1727, 0.3964, 0.6524], ["Al", 0.595, 0.0353, 0.7658], ["Al", 0.3692, 0.0754, 0.7371], ["O", 0.7971, 0.6969, 0.6931], ["O", 0.7315, 0.1852, 0.3047], ["B", 0.9556, 0.2147, 0.6984], ["O", 0.8493, 0.3317, 0.053], ["Al", 0.7129, 0.0608, 0.0132], ["O", 0.2431, 0.2603, 0.4816], ["Al", 0.9125, 0.9536, 0.0506], ["Al", 0.9209, 0.6797, 0.5985], ["B", 0.2017, 0.1598, 0.4426], ["Al", 0.452, 0.5378, 0.4793], ["O", 0.3667, 0.3748, 0.8605], ["O", 0.0214, 0.7757, 0.658], ["O", 0.7912, 0.3951, 0.8678], ["O", 0.5307, 0.7411, 0.6943], ["O", 0.617, 0.2922, 0.6602], ["Al", 0.3367, 0.5081, 0.9265], ["O", 0.4057, 0.7901, 0.1405], ["B", 0.1729, 0.2267, 0.1203], ["O", 0.9918, 0.1942, 0.5836], ["B", 0.6513, 0.2005, 0.2155], ["B", 0.0719, 0.8538, 0.898], ["B", 0.2541, 0.9666, 0.3714]]}, "structure_after_r2scan": {"lattice_angstrom": [[11.678, 0.079, -0.274], [0.079, 11.791, -0.095], [-0.274, -0.095, 11.772]], "sites_fractional": [["Al", 0.0576, 0.0732, 0.2673], ["O", 0.7105, 0.6071, 0.3053], ["O", 0.9711, 0.5344, 0.5941], ["O", 0.5713, 0.9445, 0.0058], ["B", 0.5635, 0.8402, 0.6226], ["O", 0.9262, 0.1662, 0.2351], ["O", 0.2672, 0.7317, 0.729], ["Al", 0.5797, 0.5826, 0.042], ["O", 0.9874, 0.3191, 0.7271], ["B", 0.3505, 0.3203, 0.5082], ["B", 0.9969, 0.7172, 0.3529], ["O", 0.1129, 0.999, 0.6806], ["O", 0.3678, 0.4332, 0.1872], ["Al", 0.4604, 0.8078, 0.3943], ["O", 0.3099, 0.9723, 0.6539], ["B", 0.8447, 0.165, 0.3196], ["O", 0.1972, 0.6163, 0.5743], ["O", 0.6951, 0.0845, 0.868], ["O", 0.5903, 0.505, 0.1737], ["O", 0.0974, 0.9664, 0.8786], ["O", 0.5583, 0.2647, 0.2273], ["B", 0.2933, 0.3873, 0.1131], ["O", 0.2305, 0.4529, 0.0323], ["B", 0.2805, 0.2932, 0.83], ["O", 0.543, 0.8594, 0.5144], ["Al", 0.8497, 0.0752, 0.8299], ["O", 0.9027, 0.3932, 0.4574], ["O", 0.5987, 0.726, 0.0968], ["B", 0.3297, 0.8609, 0.0837], ["O", 0.156, 0.962, 0.3245], ["Al", 0.7132, 0.579, 0.6374], ["B", 0.8015, 0.6347, 0.3762], ["O", 0.509, 0.1243, 0.6915], ["Al", 0.9391, 0.2959, 0.1545], ["Al", 0.7643, 0.8258, 0.7681], ["O", 0.451, 0.5621, 0.9767], ["B", 0.4947, 0.6476, 0.6362], ["B", 0.8916, 0.4528, 0.5552], ["O", 0.2794, 0.0812, 0.4337], ["O", 0.0026, 0.9573, 0.1816], ["B", 0.9863, 0.1547, 0.4833], ["B", 0.8667, 0.3867, 0.9515], ["B", 0.2011, 0.9406, 0.6329], ["O", 0.8756, 0.071, 0.9837], ["O", 0.7938, 0.4409, 0.6183], ["Al", 0.7504, 0.3282, 0.7141], ["O", 0.3633, 0.9342, 0.9993], ["Al", 0.1015, 0.3919, 0.9716], ["O", 0.6982, 0.5366, 0.9719], ["B", 0.282, 0.6504, 0.6461], ["O", 0.0743, 0.7414, 0.2796], ["O", 0.8531, 0.9397, 0.7726], ["O", 0.4211, 0.6696, 0.412], ["O", 0.4191, 0.2584, 0.5827], ["B", 0.0757, 0.7939, 0.5643], ["O", 0.8955, 0.666, 0.3202], ["B", 0.5168, 0.7773, 0.1725], ["O", 0.7053, 0.7785, 0.8871], ["Al", 0.1187, 0.4966, 0.5516], ["O", 0.6358, 0.9084, 0.695], ["O", 0.7982, 0.63, 0.4915], ["O", 0.5502, 0.8077, 0.2766], ["Al", 0.6711, 0.8262, 0.0158], ["O", 0.1579, 0.7699, 0.8911], ["Al", 0.1208, 0.8592, 0.2137], ["O", 0.5716, 0.5832, 0.5727], ["B", 0.6244, 0.5378, 0.2838], ["Al", 0.5021, 0.3956, 0.2352], ["O", 0.3768, 0.4209, 0.4681], ["O", 0.0055, 0.7435, 0.4709], ["O", 0.6631, 0.532, 0.7673], ["O", 0.9662, 0.4415, 0.9375], ["O", 0.1574, 0.3286, 0.8437], ["O", 0.6709, 0.1447, 0.1146], ["O", 0.2256, 0.5843, 0.8507], ["O", 0.0745, 0.2902, 0.0811], ["O", 0.1584, 0.1449, 0.1964], ["O", 0.3465, 0.9012, 0.3677], ["O", 0.7748, 0.9165, 0.0772], ["O", 0.5587, 0.4786, 0.3582], ["O", 0.8845, 0.13, 0.4255], ["B", 0.072, 0.0243, 0.7825], ["B", 0.708, 0.4977, 0.8668], ["O", 0.3899, 0.599, 0.6343], ["B", 0.4643, 0.9579, 0.9552], ["B", 0.9855, 0.4168, 0.3738], ["B", 0.2145, 0.6962, 0.8249], ["O", 0.0847, 0.1526, 0.4149], ["O", 0.9546, 0.3901, 0.2655], ["O", 0.2763, 0.2718, 0.1083], ["B", 0.0983, 0.3505, 0.7345], ["B", 0.5183, 0.2338, 0.6442], ["O", 0.0851, 0.4629, 0.4104], ["O", 0.2908, 0.1868, 0.7911], ["O", 0.9967, 0.8372, 0.9846], ["O", 0.1675, 0.8604, 0.5502], ["O", 0.8308, 0.1979, 0.7215], ["O", 0.9988, 0.1196, 0.7903], ["O", 0.2213, 0.8639, 0.114], ["O", 0.4619, 0.0036, 0.8458], ["O", 0.1578, 0.398, 0.6558], ["Al", 0.5941, 0.0279, 0.7749], ["Al", 0.3696, 0.0762, 0.7397], ["O", 0.7962, 0.7028, 0.6818], ["O", 0.7352, 0.1967, 0.3029], ["B", 0.9551, 0.203, 0.7016], ["O", 0.8428, 0.3262, 0.0424], ["Al", 0.7211, 0.0523, 0.0174], ["O", 0.2435, 0.2738, 0.4738], ["Al", 0.9211, 0.9433, 0.0523], ["Al", 0.916, 0.6831, 0.5914], ["B", 0.2069, 0.1697, 0.4443], ["Al", 0.4603, 0.5408, 0.4609], ["O", 0.3578, 0.3701, 0.8591], ["O", 0.0226, 0.7689, 0.659], ["O", 0.7799, 0.3942, 0.8566], ["O", 0.5234, 0.7486, 0.682], ["O", 0.6114, 0.296, 0.6663], ["Al", 0.33, 0.5049, 0.9214], ["O", 0.4076, 0.7843, 0.1276], ["B", 0.1711, 0.2305, 0.1297], ["O", 0.9981, 0.1737, 0.5929], ["B", 0.6535, 0.2013, 0.2109], ["B", 0.0837, 0.8553, 0.9162], ["B", 0.2642, 0.9767, 0.3774]]}, "run_times": ["r²SCAN and HSE06 on the channel's crystal in our DFT code (8 atoms): 26 s on 16 vCPUs (Intel Xeon).", "melt, quench and vibrations of the glass with PET-MAD, 6 runs (125 atoms): 2,730 to 4,845 s each on 4 vCPUs (AMD EPYC).", "r²SCAN relaxation of the glass in our DFT code, 6 runs (125 atoms): 120 to 436 s each on 16 vCPUs (AMD EPYC, Intel Xeon).", "levels of the glass in our DFT code, once with HSE06 and twice with dielectric-dependent PBE0, 6 runs (125 atoms): 251 to 324 s each on 16 vCPUs (AMD EPYC, Intel Xeon).", "melt and quench of the insulator on the channel with PET-MAD, 10 runs (249 atoms): 759 to 1,491 s each on 16 vCPUs (AMD EPYC, Intel Xeon).", "r²SCAN relaxation of the stack in our DFT code, 10 runs (249 atoms): 103 to 254 s each on 16 vCPUs (AMD EPYC, Intel Xeon)."]}